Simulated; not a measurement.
{"formula": "CaNb2O4", "space_group": "Pbcm", "property": "point defect", "of": {"defect": "C on O's site", "site": ["O", "8e", 0.0074, 0.1379, 0.5043]}, "method": {"name": "HSE06 supercell at one k-point, with the atoms relaxed from where r²SCAN left them after a search in PBEsol, and corrected for its size, with r²SCAN's changes of energy in a larger supercell of 224 atoms", "program": "VASP 6.6.1, with our DFT code for the band gap and the permittivities, and pydefect 0.10.1 for the correction", "known_error": "Only two deep acceptors' levels were checked, which were 0.06 and 0.13 eV deeper than measured; those tests had no larger supercell and no relaxation in the hybrid."}, "notes": ["Only the nearest neighbours are listed, so longer bonds may be left out. An element's sites are numbered in the order in which the structure lists them.", "The remaining notes are on the crystal's structure and ground state.", "The gap in r²SCAN is typically 20 to 30% too narrow, by our tests."], "caution": "Some of these results are doubtful; see the notes after them.", "values": {"host_band_gap_eV": 2.07, "stable_charges": [0, -1, -2], "further_charges_may_be_stable": true, "transition_levels": [{"charges": "0/-1", "above_valence_band_eV": null, "below_conduction_band_eV": null}, {"charges": "-1/-2", "above_valence_band_eV": null, "below_conduction_band_eV": null}]}, "structure": {"cell": {"a": 5.058, "b": 11.898, "c": 5.844}, "sites": [["Ca", "4d", 0.1915, 0.0037, 0.25], ["Nb", "4c", 0.3439, 0.25, 0], ["Nb", "4d", 0.1597, 0.7464, 0.25], ["O", "4d", 0.4861, 0.8565, 0.25], ["O", "4d", 0.4941, 0.6402, 0.25], ["O", "8e", 0.0074, 0.1379, 0.5043]], "relaxed_in": "r²SCAN", "starting_structure": "a measured one from the Crystallography Open Database"}, "ground_state": {"method": "r²SCAN", "program": "our DFT code", "energy_above_hull_meV_per_atom": 0, "magnetic_order": "none"}, "notes_on_the_results": {"notes": ["Charges from 0 to −2 were calculated, in a supercell of 112 atoms whose images lie 11.7 Å apart. There, at one mean-value k-point, away from Γ, VASP relaxed 34 defect structures with PBEsol, and then, with r²SCAN, the best at each charge that the defect held. A relaxation stops, often at its first step in the second functional, once it is predicted to gain under 4 meV more in the first or 8 meV in the second, and that gain is counted. One that runs out of steps may have up to 50 meV left. The size correction (after Kumagai and Oba) uses a static permittivity of 7.8 to 14.0 by axis. Each of three sites of O had its own search through the charges. The numbers here are for the site O3, on which the defect costs least in PBEsol at a charge of −2.", "VASP then relaxed the perfect cell and three of the defect's structures in HSE06, on the same lattice. The perfect cell's atoms moved by up to 0.02 Å, which gained 0.18 eV, and the defect's structures were given the same moves beforehand. The valence-band top is the perfect cell's highest level, moved by r²SCAN's step from its k-point to the true top. The gap of 2.07 eV is HSE06's by our DFT code on r²SCAN's structure, less the 0.01 eV by which relaxing narrowed it at the cell's k-point.", "A carrier is widely spread in the hybrid. In so small a cell its exchange with itself and the size correction then make its level too deep, so that isn't settled. In our tests such acceptors came out 0.15 to 0.35 eV deeper than measured.", "With r²SCAN, VASP also relaxed the states that are stable or nearly so in a larger supercell, of 224 atoms whose images lie 15.5 Å apart, and corrected them likewise. That changed their energies by −0.05 eV at 0 and −0.06 eV at −2. HSE06 wasn't run in that cell, and its energies at those charges are given the same changes.", "As the Fermi level rises through the gap, the defect's charge goes from 0 to −1, then −2. (0/−1) isn't settled, and came out 0.13 eV above the valence-band top and 1.94 eV below the conduction-band bottom. (−1/−2) isn't settled, and came out 0.52 eV above the valence-band top and 1.55 eV below the conduction-band bottom. No positive state was found to be stable in the gap.", "Counting from the valence-band top, the study from r²SCAN's energies, in HSE06's gap of 2.08 eV on r²SCAN's structure, has (0/−1) not settled; (−1/−2) not settled. Not all of that study's levels are settled.", "At a charge of −2, it has 3 Nb at 2.11 Å and 2 Ca at 2.36 to 2.41 Å, where O had 3 Nb at 2.15 Å and 2 Ca at 2.38 to 2.45 Å. At a charge of −1, with one unpaired electron and 61% of the atoms' spin on one C and six Nb, it has 3 Nb at 2.08 to 2.11 Å and 2 Ca at 2.41 to 2.46 Å, where O had 3 Nb at 2.15 Å and 2 Ca at 2.38 to 2.45 Å. At a charge of 0, it has 3 Nb at 2.07 to 2.10 Å and 2 Ca at 2.45 to 2.50 Å, where O had 3 Nb at 2.15 Å and 2 Ca at 2.38 to 2.45 Å.", "The defect's own relaxation in HSE06 gained 0.01 eV at 0, 0.01 eV at −1 and 0.01 eV at −2. At a charge of 0 a carrier has a wide orbital, which in so small a cell gains up to 0.09 eV too much by exchange with itself, so it may be bound that much less. At a charge of −1 the hybrid started from a structure that may spread the hole too far in so polar a crystal, so its level may be deeper.", "The following capture's numbers are only for information, and aren't settled, since its level isn't. At a charge of −1 the defect can capture an electron from the conduction-band bottom, which frees 1.55 eV. The atoms then move, by 0.6 amu^½ Å in mass-weighted distance, and give 0.21 eV to phonons, so the emission peaks at 1.34 eV. Of that relaxation, 0.09 eV is the correction for the cell's size, mostly for the ions' polarisation beyond it. The motion and its forces are only those within the cell. By the forces that set off that motion, the phonons' mean energy is 72 meV, and so the Huang–Rhys factor is 3.0. That makes the band 0.29 eV wide at half its height in the cold, and 0.31 eV at 300 K. The two states' parabolas cross 2.1 eV up, which is the classical barrier to capture without light. Any error in HSE06's gap passes into these energies.", "No run was made at a positive charge, since the search stops where PBEsol shows no level of the defect's own for more holes, so such a state isn't ruled out.", "The levels on the other sites are only for information, and are from r²SCAN's energies in the first supercell, counted from HSE06's valence-band top. On O2 it costs 0.18 eV more in mid-gap, and has (0/−2) unsettled at 0.28 eV. On O1 it costs 0.38 eV more in mid-gap, and has (0/−2) unsettled at 0.31 eV. So a lower state on another site may have been missed."]}, "run_times": {"this_property": ["Our DFT code, r²SCAN single point (28 atoms, 24 k-points): 13 s on 4 vCPUs (AMD EPYC).", "Our DFT code, HSE06 single point with band energies (28 atoms, 24 k-points, bands at 6 k-points): 2.9 min on 16 vCPUs (AMD EPYC).", "Our DFT code, r²SCAN single point with band energies (28 atoms, 64 k-points, bands at 4 k-points): 30 s on 4 vCPUs (AMD EPYC).", "Our DFT code, r²SCAN DFPT Γ-point phonons, permittivity and Born charges with their ground state (28 atoms, 48 k-points, further k-points of its own for the field's response): 2.2 min on 16 vCPUs (AMD EPYC).", "pydefect, finite-size charge corrections, 66 runs: 2 to 6 s each on 4 vCPUs, summing to 4.0 min.", "Its runs, timed or not, include those on the perfect crystal, and the semilocal search for the defect's structures."]}}